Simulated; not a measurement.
{"formula": "MnFeGe", "space_group": "Pnma", "property": "magnetocrystalline anisotropy and orbital moments", "method": {"name": "r²SCAN with spin–orbit coupling, in the projected form, by second variation, summed by tetrahedra, without the spins' canting", "program": "dft", "known_error": "On 20 ferromagnetic metals in our tests, given their measured structures and orders, it had the measured easy direction for 16 and the anisotropy constant within a factor of two for 10, but another order can reverse its sign. r²SCAN has no unique form for spins that can tilt. On 60 random magnets with small cells, in the DFT code but with smearing, older PAW data and coarser k-meshes, the spin–orbit part in its multicollinear form, which we trust less, differed from the projected form's by a median of 21%, and had the other sign for 6."}, "notes": ["The anisotropy field is 2K/M, the magnetic hardness is √(K/μ₀M²), and the bound on the energy product is for a coercivity as large as that field.", "The anisotropy is for 0 K, and includes the dipolar energy. We haven't tested the orbital moments against measurements.", "The remaining notes are on the crystal's structure and ground state.", "r²SCAN puts the magnetic metals Cr, Fe and Co too low in energy beside many of their compounds, so one that has been made can seem unstable, most of all where that element is among its competing phases.", "r²SCAN can give a metal moments that are too large, or that the real one lacks, and can choose the wrong order.", "r²SCAN's large moments on Mn made several metals' volumes over 5% too large in our tests."], "values": {"anisotropy_constant_MJ_per_m3": 0.75, "anisotropy_energy_meV_per_magnetic_atom": 0.091, "easy_axis": "c", "hard_axis": "b", "direction_is_clear_of_the_k_point_error": true, "anisotropy_field_T": 1.2, "magnetic_hardness_parameter": 0.6, "bound_on_the_energy_product_kJ_per_m3": 517, "spin_magnetisation_T": 1.61, "orbital_moments_μB": {"spins along c": {"Mn": 0.02, "Fe": 0.062}, "spins along a": {"Mn": 0.021, "Fe": 0.052}}}, "structure": {"cell": {"a": 5.175, "b": 3.803, "c": 7.889}, "sites": [["Mn", "4c", 0.1562, 0.25, 0.0735], ["Fe", "4c", 0.0997, 0.25, 0.7343], ["Ge", "4c", 0.1686, 0.25, 0.3949]], "relaxed_in": "r²SCAN", "starting_structure": "a calculated one from the Alexandria database"}, "ground_state": {"method": "r²SCAN", "program": "dft", "energy_above_hull_meV_per_atom": 75, "magnetic_order": "ferromagnetic"}, "notes_on_the_results": {"notes": ["Spin–orbit coupling is added to the collinear state by second variation. In r²SCAN the spin moments within atomic spheres are Mn 3.11, Fe 2.51, Ge −0.15 μB. The magnetic atoms are taken to be those of Mn and Fe.", "The easiest direction is c. Spins along a cost 0.091 meV per magnetic atom more, and along b, the hardest, 0.102. The barrier between the first two is K = 0.75 MJ/m³, to within about 0.02 from the k-points and how they are summed.", "In meV per magnetic atom, the energy along a less that along c is made of +0.086 from spin–orbit coupling in second variation with smearing, +0.003 from removing the smearing and +0.001 from the dipolar fields between the atoms (without a sample's shape). Half the change in each element's spin–orbit energy is Mn −0.024, Fe +0.099, Ge +0.011. That splits what two elements cause together equally between them, and would add up to the first part if second order were exact.", "Orbital moments are means over a site's atoms, projected on orthogonalised (Löwdin) atomic orbitals, in second variation, and positive where parallel to the atom's spin.", "The dipolar part is summed over the spin density of the run without spin–orbit coupling. It leaves out each atom's field on itself, taking an atom to be all the points that lie nearest to it.", "In its projected form, r²SCAN sees the spin density only along the direction that is being tested, so a tilt of the spins away from that direction has no exchange field. Symmetry lets the spins cant when they lie along some of these directions. The projected form leaves out the energy of that canting, which can exceed the whole anisotropy, and reverse its sign.", "The finest k-mesh has 2,048 points. The directions' energies are summed on it by tetrahedra, which have no smearing but converge more slowly with the k-mesh. The density, the spin and orbital moments and the elements' shares have a Gaussian smearing of 0.1 eV. The PAW data and the cutoff, of 561 eV, are the defaults of the DFT code.", "The remaining notes are on the crystal's structure and ground state.", "The crystal lies 75 meV per atom above another structure of this formula, one built by analogy with a form of MnNiGe, in space group Pnma too but with its atoms arranged differently."]}, "run_times": {"this_property": ["r²SCAN single point (12 atoms, 256 k-points, spin-polarised): 17 s on 8 vCPUs (Intel Xeon).", "NumPy and SciPy, dipolar sum over the spin density: 4 s on 8 vCPUs (Intel Xeon).", "r²SCAN single point with force-theorem magnetic anisotropy, continued from the converged state (12 atoms, 256 k-points, 2,048-point k-mesh for the non-self-consistent bands, spin-polarised): 2.7 min on 8 vCPUs (Intel Xeon).", "Together these used 25 vCPU-minutes."]}}